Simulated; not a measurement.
{"formula": "SrAgBi", "space_group": "P6_3/mmc", "property": "electric field gradients and quadrupole couplings", "method": {"name": "r²SCAN+rVV10", "program": "dft", "known_error": "In our tests on 74 crystals, 83 quadrupole couplings of various elements lay typically 10% from the measured ones, and within 25% four times in five, though small ones can be far off."}, "notes": ["The gradients are for atoms at rest. Vzz is the tensor's principal value of largest size. A coupling is the size of eQVzz/h, for the isotope's tabulated quadrupole moment Q (Stone, IAEA, INDC(NDS)-0833, 2021, and for Bi arXiv:2503.19488). The gradients are calculated with harder PAW data than usual, which can change the gradients at elements other than Bi by about a tenth.", "Spin–orbit coupling is left out, which can move the gradients at and beside Bi. In our tests it moved some heavy elements' by next to nothing, and Bi's in Bi₂Se₃ by over half."], "caution": "Some of these results are doubtful; see the notes after them.", "structure": {"cell": {"a": 4.879, "c": 8.597}, "sites": [["Sr", "2a", 0, 0, 0], ["Ag", "2c", "1/3", "2/3", 0.25], ["Bi", "2d", "1/3", "2/3", 0.75]], "relaxed_in": "r²SCAN+rVV10", "starting_structure": "a measured one from the Crystallography Open Database"}, "values": {"sites": {"Sr": {"Vzz_1e21_V_per_m2": 0.43, "asymmetry": 0.0, "isotope": "87Sr", "quadrupole_coupling_size_MHz": 3.16, "highest_NQR_line_MHz": 0.527}, "Ag": {"Vzz_1e21_V_per_m2": 13.6, "asymmetry": 0.0}, "Bi": {"Vzz_1e21_V_per_m2": -31.9, "asymmetry": 0.0, "Vzz_axis": "along c", "isotope": "209Bi", "quadrupole_coupling_size_MHz": 326, "highest_NQR_line_MHz": 54.3}}}, "ground_state": {"method": "r²SCAN+rVV10", "program": "dft", "energy_above_hull_meV_per_atom": 0, "magnetic_order": "none"}, "notes_on_the_results": {"notes": ["By Löwdin's projections, Bi's p orbital along the axis of Vzz holds 1.45 electrons, and the two across it 1.30 each on average. These counts move charge from anions to cations, so they compare only between sites with like neighbours, and to about 0.03 electron. So small an imbalance says little about the gradient.", "At Sr and Ag, a coarser mesh of k-points may change the gradient by up to a quarter, or by 0.04 × 10²¹ V/m² where it is small.", "The remaining notes are on the crystal's structure and ground state.", "The ground state's bands, in r²SCAN+rVV10, touch or overlap only slightly, and that functional can close a real gap."]}, "run_times": {"this_property": ["r²SCAN+rVV10 single point with electric field gradients (6 atoms, 2,890 k-points, 800 eV cutoff): 29 s on 16 vCPUs (AMD EPYC).", "r²SCAN+rVV10 single point with electric field gradients (6 atoms, 1,352 k-points, 800 eV cutoff): 39 s on 4 vCPUs (Intel Xeon).", "r²SCAN+rVV10 single point (6 atoms, 600 k-points): 8 s on 4 vCPUs (AMD EPYC).", "Together these used 11 vCPU-minutes."]}}